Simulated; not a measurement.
{"formula": "TlNpO(PO4)", "space_group": "C2/c", "property": "Bader charges", "method": {"name": "r²SCAN+U (U = 1 eV on Np), with Bader's analysis of the density", "program": "our DFT code", "known_error": "In our tests on over 100 crystals, our DFT code's and VASP's mean charges of an element differed by 0.01 e in the median, and by about 0.3 e at most, in perchlorates, where our DFT code's match a calculation with all the electrons."}, "notes": ["Sites are numbered by element in the order of the structure's list, and are given only where an element's atoms differ by 0.05 e or more.", "A Bader charge is not an oxidation state: in a salt it's usually smaller, and in an alloy it also counts how the atoms share the space.", "Our own script averages the atoms' charges, and gives any maximum of the density on a bond between two like atoms of a non-metal or metalloid to those atoms.", "The values leave out spin–orbit coupling.", "The remaining notes are on the crystal's structure and ground state.", "The ground state's moments on neptunium are the spins alone, without the orbital moments that spin–orbit coupling brings. The real moments on neptunium, and their order, may be quite different, or they may vanish.", "With spin–orbit coupling a gap in r²SCAN+U is usually too narrow, so it needn't be nearer the real one than the gap without.", "r²SCAN+U can choose the wrong magnetic order, or give one to a crystal that really has none."], "caution": "The crystal's structure or ground state is in some doubt; see the notes after the results.", "structure": {"cell": {"a": 7.329, "b": 9.809, "c": 7.943, "beta": 116.52}, "sites": [["Tl", "4e", 0, 0.334, 0.25], ["Np", "4a", 0, 0, 0], ["P", "4e", 0, 0.6897, 0.25], ["O", "4e", 0, 0.0711, 0.25], ["O", "8f", 0.0774, 0.218, 0.636], ["O", "8f", 0.1752, 0.402, 0.885]], "relaxed_in": "r²SCAN+U (U = 1 eV on Np)", "starting_structure": "a calculated one from the Alexandria database"}, "values": {"mean_charges_e": {"Tl": 0.8, "Np": 2.62, "P": 3.87, "O": -1.46}, "charges_of_unlike_sites_e": {"O1": -1.19, "O2": -1.52, "O3": -1.53}, "mean_basin_volumes_Å3": {"Tl": 28.5, "Np": 17.0, "P": 2.9, "O": 15.9}}, "ground_state": {"method": "r²SCAN+U", "program": "our DFT code", "energy_above_hull_meV_per_atom": 49, "magnetic_order": "ferromagnetic", "kind_of_order_is_decided_in_this_method": false}, "notes_on_the_results": {"notes": ["The remaining notes are on the crystal's structure and ground state.", "The magnetic order is undecided, since the lowest states are too close to rank with confidence."]}, "run_times": {"this_property": ["Our DFT code, r²SCAN+U single point with Bader charges (16 atoms, 180 k-points, spin-polarised): 56 s on 16 vCPUs (Intel Xeon)."]}}